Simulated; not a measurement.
{"formula": "CaFe4As12", "space_group": "Im-3", "property": "electric field gradients and quadrupole couplings", "method": {"name": "r²SCAN", "program": "dft", "known_error": "In our tests on 74 crystals, none a known magnet or with a U, 83 quadrupole couplings lay typically 10% from the measured ones, but small ones can be far off, and in four salts with nearly degenerate d orbitals Fe's Mössbauer splittings were mostly 1.6 to 3 times too large."}, "notes": ["The gradients are for atoms at rest. Vzz is the tensor's principal value of largest size. A coupling is the size of eQVzz/h, for the isotope's tabulated quadrupole moment Q (Stone, IAEA, INDC(NDS)-0833, 2021).", "The gradients are those of the magnetic state, whose order, uneven filling of the orbitals or slight distortion can give a site a gradient or an asymmetry that the structure's symmetry forbids. Where it makes a site's atoms differ, the largest is given. An NQR line leaves out the hyperfine field of that order, which would split it.", "The remaining notes are on the crystal's structure and ground state.", "r²SCAN puts the magnetic metals Cr, Fe and Co too low in energy beside many of their compounds, so one that has been made can seem unstable, most of all where that element is among its competing phases.", "r²SCAN can give a metal moments that are too large, or that the real one lacks, and can choose the wrong order."], "caution": "Some of these results are doubtful; see the notes after them.", "values": {"sites": {"Ca": {"Vzz_1e21_V_per_m2": 0.0}, "Fe": {"Vzz_1e21_V_per_m2": 5.13, "asymmetry": 0.0}, "As": {"Vzz_1e21_V_per_m2": -15.1, "asymmetry": 0.42, "Vzz_axis": "along ⟨100⟩", "isotope": "75As", "quadrupole_coupling_size_MHz": 113, "highest_NQR_line_MHz": 58.3}}}, "structure": {"cell": {"a": 8.314}, "sites": [["Ca", "2a", 0, 0, 0], ["Fe", "8c", 0.25, 0.25, 0.25], ["As", "24g", 0, 0.1531, 0.3439]], "relaxed_in": "r²SCAN", "starting_structure": "a calculated one from the Alexandria database"}, "ground_state": {"method": "r²SCAN", "program": "dft", "energy_above_hull_meV_per_atom": 3, "magnetic_order": "antiferromagnetic"}, "notes_on_the_results": {"notes": ["By Löwdin's projections, As's p orbital along the axis of Vzz holds 1.28 electrons, and the two across it 1.08 each on average. These counts move charge from anions to cations, so they compare only between sites with like neighbours, and to about 0.03 electron. In our tests such counts followed large changes of a gradient, but not always those of about 10%.", "At Fe, a coarser mesh of k-points may change the gradient by up to a quarter, or by 0.04 × 10²¹ V/m² where it is small."]}, "run_times": {"this_property": ["r²SCAN single point with electric field gradients, 2 runs (34 atoms, spin-polarised): 28 s (5×5×5 k-mesh) and 41 s (250 k-points) on 16 vCPUs (AMD EPYC).", "r²SCAN single point (34 atoms, 256 k-points, spin-polarised): 56 s on 16 vCPUs (AMD EPYC).", "Together these used 33 vCPU-minutes."]}}